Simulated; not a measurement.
{"formula": "Sc4MgCuGa2", "space_group": "R-3m", "property": "plasma frequency and Fermi velocity", "method": {"name": "r²SCAN", "program": "The DFT code and BoltzTraP2 26.3.1", "known_error": "In our tests on 28 metals, its plasma frequencies missed the measured ones by 13% in the median and were mostly too high, most of all in the magnets Fe and FeSn, at 1.7 and 2.6 times the measured."}, "notes": ["BoltzTraP2 interpolated the bands from 396 irreducible k-points. The sums over the Fermi surface are at 300 K, without spin–orbit coupling. The plasma frequency is Drude's, unscreened. All electrons are taken to have one mean free path λ, which isn't calculated. Correlations that make electrons heavier are left out."], "structure": {"cell": {"a": 4.756, "c": 23.272}, "sites": [["Sc", "6c", 0, 0, 0.1322], ["Sc", "6c", 0, 0, 0.3839], ["Mg", "3a", 0, 0, 0], ["Cu", "3b", 0, 0, 0.5], ["Ga", "6c", 0, 0, 0.2571]], "relaxed_in": "r²SCAN", "starting_structure": "a calculated one from the Alexandria database"}, "values": {"plasma_frequency_eV": 2.76, "rms_fermi_velocity_1e5_m_per_s": 2.74, "resistivity_times_mean_free_path_1e-16_ohm_m2": 19.4, "lowest_plasma_frequency_eV": 2.7, "highest_plasma_frequency_eV": 2.89, "resistivity_times_mean_free_path_along_best_axis_1e-16_ohm_m2": 18.9, "resistivity_times_mean_free_path_along_worst_axis_1e-16_ohm_m2": 20.5}, "ground_state": {"method": "r²SCAN", "program": "dft", "energy_above_hull_meV_per_atom": 23, "magnetic_order": "none"}, "notes_on_the_results": {"notes": ["The plasma frequency is 2.70 eV in the ab plane and 2.89 along c, with a root mean square of 2.76. On their own k-mesh, these sums have 0.74 states per eV and atom at the Fermi level.", "The resistivity times λ is 18.9 × 10⁻¹⁶ Ω m² in the ab plane and 20.5 along c, with a harmonic mean of 19.4."]}, "run_times": {"this_property": ["r²SCAN single point with band energies, 2 runs (8 atoms, 256 k-points): 13 s (bands at 58 k-points) and 18 s (bands at 144 k-points) on 4 vCPUs (AMD EPYC).", "r²SCAN single point with band energies, 3 runs (8 atoms, 256 k-points): from 8 s (bands at 396 k-points) to 10 s (bands at 320 k-points) on 16 vCPUs (AMD EPYC), summing to 26 s.", "BoltzTraP2, band interpolation and Boltzmann transport, 3 runs (8 atoms, 5 bands): from 4 s (58 irreducible k-points) to 5 s (396 irreducible k-points) on 4 vCPUs (Intel Xeon), summing to 13 s.", "Together these used 9.9 vCPU-minutes."]}}